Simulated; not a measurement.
{"material": "ZrO2 with La on 12.5% of the cation sites and compensating vacancies on 3.12% of the O sites, as a (001) film at 0% biaxial strain", "series": ["ZrO2 with 2n La on cation sites and n anion vacancies, in a cell of 32 formula units, as a (001) film at 0% strain: the number n changes", "Fluorite oxides with 4 La on cation sites and 2 anion vacancies, in a cell of 32 formula units, as a (001) film at 0% strain: the host changes", "ZrO2 with 4 X on cation sites and 2 anion vacancies, in a cell of 32 formula units, as a (001) film at 0% strain: the element X changes", "ZrO2 with 4 La on cation sites and 2 anion vacancies, in a cell of 32 formula units, as a (001) film: the strain changes"], "method": "Plane-wave PAW DFT in our DFT code, with static nuclei, in a neutral periodic cell of 32 formula units, Zr28La4O62. Structures were searched with the learned potential PET-MAD, which also proposed the steps, and relaxed on r²SCAN+rVV10's forces at the k-point (¼, ¼, ¼). Values in r²SCAN, PBEsol and LDA are each relaxed again in that functional, on its own lattice, and HSE06's are single points on the r²SCAN+rVV10 structures. Energies, gaps and charges are taken on four k-points that include Γ, after a search for lower electronic states, which also tries spin in the main method, and in the others if the gap is narrow. A gap is between the last filled and the first empty level there, a defect's included. The smooth cutoff is centred at 570 eV, or 510 eV in HSE06. The film is a bulk cell with no surfaces, whose plane is held at this strain from the same composition's stress-free polar phase (positive is tensile). It can stretch and shear out of that plane. The polar phase's long axis is a, its polar and spacer layers alternate along b, and its polar axis is c. Space groups are those of the pure oxides. The starting state was tested for a plateau by relaxing its atoms further, towards 0.001 eV/Å, and then its cell if they moved, and any fall of over 0.5 meV per formula unit was kept. The reversed states and any minimum on a route weren't tested so. The cations are in one fixed quasi-random arrangement. Coordinations are Hoppe's effective ones, with their weighted bond lengths. The dopants' and vacancies' sites aren't searched again in the reversed state, so it can differ in energy. Uniform reversal is a climbing elastic band on which the rows of anions along c are held in step, as is the ions' net shift along a and b. The atoms are otherwise free. A barrier is its top over the starting state. That top wasn't tested for a second unstable direction, so a lower way may lie beside it. The polarisation is half the charge that a reversal moves along c, by Berry phases. Those phases, and the images' and the reversed state's energies, are at (¼, ¼, ¼). The steepest slope is the field along c at which the band's own path would run downhill throughout. Nothing is relaxed in a field, so it only estimates the intrinsic coercive field. Real films switch by nuclei and moving walls, at lower fields.", "known_errors": ["The checks against measurements give mean differences, for r²SCAN+rVV10 unless another method is named. Our marks were set beforehand. A value's is in brackets, and changes between compositions or stresses have to be within 50% of their size, with 80% going the right way.", "The polarisation by the tetragonal route, against spontaneous ones inferred from Y-doped HfO2 films: 12% off on 3 values (mark 20%). This met our marks.", "That polarisation, against √3 times the remanent one of (111) HfO2 films with Ce, Y or Zr: 2.1 times as large on 5 values (mark 20%); the changes are 46% off; 2 of 2 go the right way. This missed our marks. A remanent value counts only the part of a film that is polar and switches.", "The steepest slope of a uniform reversal's energy against its polarisation, on the route where it's least, against the coercive fields along c of (111) HfO2 films with Ce, Y or Zr: 7.7 times as large on 5 values (mark 50%). This missed our marks. Films switch by nuclei and moving walls.", "Barriers have no measured values. Other dopants weren't checked, nor the effects of vacancies or strain.", "VASP's r²SCAN+rVV10 differs by 4% on 22 barriers (of 74 meV per formula unit on average).", "In undoped crystals, on 24 barriers (of 106 meV per formula unit on average), the differences from the RPA are 5% for r²SCAN+rVV10, 7% for r²SCAN, 5% for PBEsol, 9% for LDA and 12% for HSE06.", "The free path is searched twice, the second time harder, and the lower sound one is kept. ", "Our DFT code warns that the Berry phases' mesh is coarse, but 2×2×4 k-points changed 15 polarisations by 0.3% at most.", "Another quasi-random arrangement of the dopants changed 48 uniform barriers by 11% on average, and 37 meV per formula unit at most."], "doubts": ["Some of these results are doubtful; see the notes after them."], "starting_state": {"r²SCAN+rVV10": {"a_b_c_A": [5.275, 5.14, 5.195], "angles_deg": [89.6, 89.9, 90.0], "volume_per_cation_site_A3": 35.21, "by_element": {"La": {"coordination": 7.4, "bond_A": 2.43, "bader_charge_e": 2.15}, "Zr": {"coordination": 6.5, "bond_A": 2.146, "bader_charge_e": 2.68}, "O": {"coordination": 3.3, "bond_A": 2.162, "bader_charge_e": -1.35}}, "mean_anion_shifts_from_fluorite_A": {"tetragonal_along_a": 0.26, "polar_along_c": 0.18, "antipolar_along_c": 0.169}, "mean_stress_in_the_plane_GPa": 0.0}, "gap_eV": {"r²SCAN+rVV10": 4.04, "HSE06": 5.16}}, "uniform_reversal": {"by the tetragonal structure": {"motion": "The threefold oxygens go back through their fluorite sites, and the same layers end polar.", "no_band_to_a_reversed_state": "In r²SCAN+rVV10 the reversed state relaxed to a structure nearer to the tetragonal phase. It ended 0.34 Å rms from the pure tetragonal phase, with 3 atoms over 0.7 Å from its sites, and 17% of the way to the antipolar phase.", "r²SCAN+rVV10": {"tetragonal_minimum": "a distorted one, in which only 29% of the Hf and Zr that could have eight bonds keep them", "anions'_mean_travel_against_the_cations_A": 0.15, "effective_charge_of_an_anion_over_that_travel_e": -2.02, "images": {"charge_switched_uC_per_cm2": [0.0, 3.7, 8.9, 13.4, 18.8, 23.0, 26.7], "energy_meV_per_formula_unit": [0.0, 3.3, 7.4, 4.9, -1.7, -9.5, -15.4], "largest_force_left_eV_per_A": 0.03}}, "top": {"r²SCAN+rVV10": {"a_b_c_A": [5.275, 5.14, 5.185], "angles_deg": [89.7, 89.7, 90.0], "volume_per_cation_site_A3": 35.15, "by_element": {"La": {"coordination": 7.4, "bond_A": 2.426, "bader_charge_e": 2.15}, "Zr": {"coordination": 6.4, "bond_A": 2.144, "bader_charge_e": 2.68}, "O": {"coordination": 3.2, "bond_A": 2.161, "bader_charge_e": -1.35}}, "mean_anion_shifts_from_fluorite_A": {"tetragonal_along_a": 0.239, "polar_along_c": 0.122, "antipolar_along_c": 0.1}, "mean_stress_in_the_plane_GPa": -0.1}, "gap_eV": {"r²SCAN+rVV10": 4.25, "HSE06": 5.35}}}, "with the layers changing roles": {"motion": "The spacer layers turn polar as the polar ones turn into spacers. Halfway is the Pbcn structure, or the tetragonal one where the antipolar shift vanishes.", "no_band_to_a_reversed_state": "In r²SCAN+rVV10 the reversed state relaxed to a structure nearer to the tetragonal phase. It ended 0.34 Å rms from the pure tetragonal phase, with 3 atoms over 0.7 Å from its sites, and 17% of the way to the antipolar phase."}, "across the cation planes": {"motion": "The threefold oxygens go on through a plane of cations, by the Pbcm structure. That moves charge the opposite way to the other two routes.", "no_band_to_a_reversed_state": "In r²SCAN+rVV10 the reversed state relaxed to a structure nearer to the tetragonal phase. It ended 0.38 Å rms from the pure tetragonal phase, with 6 atoms over 0.7 Å from its sites, and 42% of the way to the polar phase."}}, "notes_on_the_results": {"doubts": ["The cell that is listed as the polar phase is strongly distorted, and lies 39% of the way to the tetragonal phase. The other energies count from it.", "In LDA, the polar phase relaxed to a structure nearer to the tetragonal phase. It ended 0.33 Å rms from the pure tetragonal phase, with 2 atoms over 0.7 Å from its sites, and 17% of the way to the antipolar phase."]}, "run_times": ["tighter r²SCAN+rVV10 relaxations of the phases in our DFT code, 6 runs (94 atoms): 62 to 104 s each on 8 vCPUs (AMD EPYC, AMD EPYC 9755, Intel Xeon Platinum 8488C).", "one route's r²SCAN+rVV10 relaxations and elastic bands in our DFT code, with starts and steps from PET-MAD, 3 runs (94 atoms): 384 to 1,324 s each on 8 vCPUs (AMD EPYC 9755).", "r²SCAN+rVV10 single points in our DFT code, with a search for lower electronic states and Bader charges (94 atoms): 1,030 s on 8 vCPUs (AMD EPYC 9755).", "the phases, bands and saddle relaxed again in r²SCAN, in our DFT code, with steps from PET-MAD (94 atoms): 589 s on 8 vCPUs (Intel Xeon Platinum 8488C).", "tighter r²SCAN relaxations of the phases in our DFT code (94 atoms): 272 s on 8 vCPUs (Intel Xeon 6975P-C).", "r²SCAN single points in our DFT code, with a search for lower electronic states (94 atoms): 424 s on 8 vCPUs (AMD EPYC 9755).", "the phases, bands and saddle relaxed again in PBEsol, in our DFT code, with steps from PET-MAD (94 atoms): 373 s on 8 vCPUs (AMD EPYC 9755).", "tighter PBEsol relaxations of the phases in our DFT code (94 atoms): 205 s on 8 vCPUs (AMD EPYC 9755).", "PBEsol single points in our DFT code, with a search for lower electronic states (94 atoms): 106 s on 8 vCPUs (AMD EPYC 9755).", "the phases, bands and saddle relaxed again in LDA, in our DFT code, with steps from PET-MAD (94 atoms): 631 s on 8 vCPUs (AMD EPYC 9755).", "tighter LDA relaxations of the phases in our DFT code (94 atoms): 71 s on 8 vCPUs (AMD EPYC 9755).", "LDA single points in our DFT code, with a search for lower electronic states (94 atoms): 45 s on 8 vCPUs (AMD EPYC 9755).", "HSE06 single points in our DFT code, with a search for lower electronic states (94 atoms): 57 s on one H100.", "r²SCAN+rVV10 single points in our DFT code, with a search for lower electronic states and Berry phases (94 atoms): 411 s on 8 vCPUs (AMD EPYC 9755)."]}